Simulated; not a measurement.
{"material": "ErAu on AlGaAs₂(110)", "family": "metallic compounds on III–V and II–VI semiconductors", "design": {"semiconductor": "AlGaAs2", "face": "(110)", "contact": "ErAu"}, "name": "ErAu on AlGaAs₂(110)", "semiconductor": "AlGaAs2", "semiconductor_face": "(110)", "contact": "ErAu", "contact_structure": "relaxed from COD 1510124", "contact_space_group": "Pm-3m", "spin": "none, so any magnetic order is left out", "terminating_element": null, "segregated_element": null, "method": "Periodic cells of alternating semiconductor and contact, each with two interfaces and its own orientation of the contact, which takes the strain. The learned potential PET-MAD chose each cell's endings and arrangement. Our DFT code then relaxed all but the semiconductor's middle in r²SCAN (with that build's own PAW datasets, at 510 eV). That build's own runs of the bulk crystals set its energies and levels against tables of the crystals' lattices, energies of formation and HSE06 band edges. A barrier joins r²SCAN's Fermi level to the bulk's HSE06 band edges through the electrostatic potential in that middle, with spin–orbit coupling in the valence edge. It and the interface energy are means of the cell's two interfaces. The interface energy is against the bulk semiconductor and the strained contact, whose strain energy is the learned potential's, at the chemical potentials given, which are in the middle of any range that is left free, and against the pure element for any added atoms. That with no reservoir has each cell at the potentials that favour it least, of those that the two crystals allow with the difference between the two mixed elements held as given. A relaxation has settled once its forces are under 0.12 eV/Å and the next step promises under 0.03 eV, or once they are under 0.35 eV/Å and two steps have gained under 0.03 eV.", "check_against_measurements": {"summary": "This method failed its comparison with measurements on such contacts. Against 47 published barriers of cleanly laid contacts on III–V crystals, nearly all pure metals and two on an antimony-covered face, it was 0.30 eV off (root mean square), and 0.19 eV too low on average. The difference between two contacts on one crystal was 0.22 eV off, which is worse than the 0.17 eV of predicting none, though the difference between two semiconductors under one metal did beat that. These compounds, the ordered alloys and interface energies are unchecked. So these values are this method's, and aren't known to be a real contact's.", "properties": {}}, "notes": ["arsenic's chemical potential is against its layers as r²SCAN relaxed them, which lie much further apart than in grey arsenic", "the 4f electrons of Er are held in the core, as for a trivalent atom", "every interface is clean and at 0 K; the search lets the outer 3 to 4 Å of each crystal mix, which for a reactive metal can take up most or all of the contact, as that may be only 11 Å thick", "the search is short and can miss the lowest arrangement, and the barriers have no image lowering or band bending", "the k-mesh is shifted to leave out the zone's centre, so states at a band's very edge aren't sampled; a negative barrier means that the Fermi level lies in the band, and its size is rough", "VASP supplied the band edges' small steps from the k-mesh to the true extrema, and the spin–orbit shift", "the learned potential was given Y in place of Er", "the two mixed elements' chemical potentials differ as the energies of formation of AlAs and GaAs do, or as nearly as the contact allows", "AlGaAs₂ is an ordered crystal, which stands for the alloy with equal parts", "a parent compound's calculated gap is 0.2 to 0.4 eV too narrow, so this crystal's is probably narrower than the real alloy's"], "caution": "Some of these results are doubtful; see the notes after them.", "electron_barrier_eV": 0.57, "hole_barrier_eV": 1.16, "hse06_band_gap_eV": 1.74, "interface_energy_J_per_m2": -0.04, "interface_energy_with_no_reservoir_J_per_m2": null, "values_are": "means over the cells", "cells_without_a_result": 0, "barrier_standard_error_eV": 0.14, "barrier_standard_error_is": "from the 0.14 eV by which such a contact's cells usually scatter", "chemical_potentials_against_the_elements_eV": {"Al": -0.79, "Ga": -0.45, "As": -0.45, "Er": -0.94, "Au": -0.94}, "cells": [{"contact_face": "(110)", "contact_strains_percent": [-1.7, -1.8], "area_angstrom2": 68.3, "formula": "Al19As43Au24Er27Ga19", "electron_barrier_eV": 0.57, "hole_barrier_eV": 1.16, "interface_energy_J_per_m2": -0.04, "k_mesh": [4, 4, 1], "largest_force_eV_per_angstrom": 0.055, "relaxation_settled": true, "thickest_mixed_layer_angstrom": 2.4, "contact_atoms": 51, "contact_atoms_over_3.6_angstrom_from_the_semiconductors": 28, "structure_from_the_learned_potential": {"lattice_angstrom": [[4.015, 5.667, 0.0], [-8.029, 5.667, 0.0], [-4.879, 1.634, 44.778]], "species": ["Au", "Au", "Er", "Er", "Au", "Er", "Au", "Er", "Au", "Au", "Au", "Er", "Ga", "Er", "Au", "Er", "Er", "Er", "As", "Er", "As", "As", "As", "Al", "Al", "Al", "As", "As", "As", "As", "As", "Ga", "Ga", "Ga", "Al", "Al", "Al", "As", "As", "As", "Ga", "As", "Ga", "As", "Ga", "As", "Al", "Al", "Al", "As", "As", "As", "Ga", "As", "Ga", "As", "Ga", "As", "Al", "Al", "Al", "As", "As", "As", "Ga", "As", "Ga", "As", "Ga", "As", "Al", "Al", "Al", "As", "As", "As", "Ga", "As", "Ga", "As", "Ga", "As", "As", "As", "As", "Al", "Al", "Al", "Ga", "Ga", "Ga", "As", "As", "As", "As", "As", "As", "Er", "Er", "Er", "Al", "Er", "Er", "As", "Au", "Au", "Au", "Au", "Er", "Er", "Er", "Au", "Au", "Er", "Au", "Au", "Er", "Au", "Er", "Au", "Er", "Au", "Er", "Au", "Er", "Au", "Er", "Au", "Er", "Au", "Er", "Au"], "cartesian_positions_angstrom": [[-2.418, 6.213, -19.87], [-0.423, 0.668, -19.865], [0.697, 5.898, -19.645], [-3.823, 9.25, -19.384], [-0.815, 8.706, -19.538], [-1.859, 3.312, -19.441], [1.229, 3.008, -19.374], [-5.282, 6.012, -19.214], [-0.388, 4.645, -17.332], [-3.325, 4.551, -17.107], [-5.036, 8.088, -17.015], [-2.074, 7.262, -17.069], [0.957, 7.134, -16.984], [0.02, 1.663, -16.852], [-6.134, 4.727, -16.682], [-3.849, 3.067, -14.708], [-4.189, 9.978, -14.742], [-4.752, 6.279, -14.554], [1.491, 2.734, -14.547], [-0.162, 5.158, -14.564], [2.193, 6.8, -14.408], [-2.212, 7.338, -14.156], [-3.97, 4.308, -12.211], [-1.92, 2.697, -12.106], [-6.037, 8.682, -12.03], [-2.01, 8.529, -11.994], [-3.94, 10.031, -11.991], [-0.073, 4.27, -11.911], [-5.98, 7.083, -10.136], [1.964, 7.044, -10.051], [-1.999, 7.082, -10.022], [-3.984, 5.651, -10.063], [-4.004, 11.381, -9.982], [-0.045, 5.634, -9.919], [-5.993, 8.478, -8.056], [-2.018, 2.82, -8.037], [-2.02, 8.506, -8.018], [-4.018, 4.235, -8.057], [-4.012, 9.921, -8.023], [0.007, 4.192, -7.98], [-4.015, 5.667, -6.022], [-2.007, 7.089, -6.022], [4.015, 5.667, -6.022], [-6.022, 7.089, -6.022], [-0.0, 5.667, -6.022], [-2.007, 1.422, -6.022], [-2.007, 8.5, -4.015], [2.007, 2.833, -4.015], [-2.007, 2.833, -4.015], [-4.015, 4.245, -4.015], [-4.015, 9.911, -4.015], [-0.0, 4.245, -4.015], [-4.015, 5.667, -2.007], [-2.007, 7.089, -2.007], [4.015, 5.667, -2.007], [-6.022, 7.089, -2.007], [-0.0, 5.667, -2.007], [-2.007, 1.422, -2.007], [-2.007, 8.5, -0.0], [-6.022, 8.5, -0.0], [-2.007, 2.833, -0.0], [-4.015, 4.245, 0.0], [-4.015, 9.911, 0.0], [-0.0, 4.245, 0.0], [-4.015, 5.667, 2.007], [-2.007, 7.089, 2.007], [4.015, 5.667, 2.007], [-6.022, 7.089, 2.007], [-0.0, 5.667, 2.007], [-2.007, 1.422, 2.007], [-2.007, 8.5, 4.015], [-6.022, 8.5, 4.015], [-2.007, 2.833, 4.015], [-4.015, 4.245, 4.015], [-4.015, 9.911, 4.015], [-0.0, 4.245, 4.015], [-4.015, 5.667, 6.022], [-2.007, 7.089, 6.022], [4.015, 5.667, 6.022], [-6.022, 7.089, 6.022], [-0.0, 5.667, 6.022], [-2.007, 1.422, 6.022], [-4.011, 9.843, 7.961], [-0.003, 4.19, 8.023], [-4.025, 4.222, 8.007], [-2.031, 2.811, 8.04], [-6.021, 8.448, 8.071], [-1.991, 8.445, 8.078], [-4.043, 11.311, 9.838], [-0.008, 5.577, 10.001], [-3.969, 5.61, 9.984], [1.973, 7.15, 10.09], [-6.011, 7.137, 10.147], [-2.0, 7.16, 10.173], [-4.093, 10.242, 12.031], [-3.846, 4.599, 12.216], [0.076, 4.599, 12.346], [-0.058, 1.784, 12.245], [0.015, 7.464, 12.382], [-4.081, 7.445, 12.506], [2.15, 5.136, 13.739], [-6.08, 4.659, 13.936], [-1.902, 4.475, 14.371], [-6.511, 7.439, 14.608], [-1.727, 7.564, 14.751], [1.317, 7.328, 15.006], [-4.37, 9.169, 15.164], [-4.125, 6.188, 15.375], [-0.373, 0.644, 16.6], [-4.348, 3.51, 17.032], [1.507, 3.562, 17.05], [-1.41, 3.442, 17.484], [-3.282, 9.214, 17.733], [-2.286, 6.329, 17.531], [0.685, 6.361, 17.651], [-5.506, 6.312, 17.79], [-0.275, 4.782, 20.044], [-1.331, 7.851, 19.85], [-4.525, 7.843, 20.038], [2.698, 4.994, 19.489], [1.62, 7.719, 20.015], [-3.395, 4.842, 19.814], [-2.389, 10.595, 20.129], [0.494, 1.967, 19.452], [1.732, 3.6, 22.605], [0.656, 6.37, 22.873], [-2.325, 6.436, 22.358], [-3.279, 9.282, 22.706], [3.602, 6.457, 22.496], [-1.248, 3.655, 22.872], [-0.195, 9.263, 22.645], [-5.457, 6.336, 22.735]]}, "structure_relaxed_in_r2scan": {"lattice_angstrom": [[4.015, 5.667, 0.0], [-8.029, 5.667, 0.0], [-4.834, 1.624, 44.417]], "species": ["Au", "Au", "Er", "Er", "Au", "Er", "Au", "Er", "Au", "Au", "Au", "Er", "Ga", "Er", "Au", "Er", "Er", "Er", "As", "Er", "As", "As", "As", "Al", "Al", "Al", "As", "As", "As", "As", "As", "Ga", "Ga", "Ga", "Al", "Al", "Al", "As", "As", "As", "Ga", "As", "Ga", "As", "Ga", "As", "Al", "Al", "Al", "As", "As", "As", "Ga", "As", "Ga", "As", "Ga", "As", "Al", "Al", "Al", "As", "As", "As", "Ga", "As", "Ga", "As", "Ga", "As", "Al", "Al", "Al", "As", "As", "As", "Ga", "As", "Ga", "As", "Ga", "As", "As", "As", "As", "Al", "Al", "Al", "Ga", "Ga", "Ga", "As", "As", "As", "As", "As", "As", "Er", "Er", "Er", "Al", "Er", "Er", "As", "Au", "Au", "Au", "Au", "Er", "Er", "Er", "Au", "Au", "Er", "Au", "Au", "Er", "Au", "Er", "Au", "Er", "Au", "Er", "Au", "Er", "Au", "Er", "Au", "Er", "Au", "Er", "Au"], "cartesian_positions_angstrom": [[-2.388, 6.185, -19.746], [-0.39, 0.681, -19.744], [0.688, 5.935, -19.518], [-3.811, 9.276, -19.273], [-0.846, 8.732, -19.306], [-1.857, 3.31, -19.363], [1.229, 3.061, -19.31], [-5.315, 6.054, -19.167], [-0.451, 4.64, -17.266], [-3.34, 4.577, -17.097], [-4.995, 8.089, -16.976], [-2.09, 7.244, -17.002], [1.049, 7.117, -16.91], [0.057, 1.709, -16.8], [-6.151, 4.71, -16.683], [-3.892, 3.076, -14.714], [-4.171, 9.969, -14.771], [-4.707, 6.258, -14.668], [1.542, 2.682, -14.494], [-0.046, 5.151, -14.552], [2.21, 6.864, -14.362], [-2.165, 7.273, -14.118], [-4.003, 4.315, -12.234], [-1.953, 2.696, -12.136], [-6.056, 8.701, -12.04], [-2.023, 8.532, -12.013], [-3.959, 10.005, -12.0], [-0.106, 4.269, -11.91], [-6.001, 7.097, -10.13], [1.95, 7.052, -10.06], [-2.014, 7.099, -10.023], [-3.999, 5.662, -10.082], [-4.014, 11.382, -10.016], [-0.064, 5.649, -9.94], [-6.003, 8.482, -8.063], [-2.025, 2.82, -8.05], [-2.028, 8.513, -8.025], [-4.022, 4.249, -8.059], [-4.02, 9.938, -8.03], [-0.002, 4.207, -7.986], [-4.015, 5.667, -6.022], [-2.007, 7.089, -6.022], [4.015, 5.667, -6.022], [-6.022, 7.089, -6.022], [0.0, 5.667, -6.022], [-2.007, 1.422, -6.022], [-2.007, 8.5, -4.015], [2.007, 2.833, -4.015], [-2.007, 2.833, -4.015], [-4.015, 4.245, -4.015], [-4.015, 9.911, -4.015], [0.0, 4.245, -4.015], [-4.015, 5.667, -2.007], [-2.007, 7.089, -2.007], [4.015, 5.667, -2.007], [-6.022, 7.089, -2.007], [0.0, 5.667, -2.007], [-2.007, 1.422, -2.007], [-2.007, 8.5, 0.0], [-6.022, 8.5, 0.0], [-2.007, 2.833, 0.0], [-4.015, 4.245, 0.0], [-4.015, 9.911, 0.0], [0.0, 4.245, 0.0], [-4.015, 5.667, 2.007], [-2.007, 7.089, 2.007], [4.015, 5.667, 2.007], [-6.022, 7.089, 2.007], [0.0, 5.667, 2.007], [-2.007, 1.422, 2.007], [-2.007, 8.5, 4.015], [-6.022, 8.5, 4.015], [-2.007, 2.833, 4.015], [-4.015, 4.245, 4.015], [-4.015, 9.911, 4.015], [0.0, 4.245, 4.015], [-4.015, 5.667, 6.022], [-2.007, 7.089, 6.022], [4.015, 5.667, 6.022], [-6.022, 7.089, 6.022], [0.0, 5.667, 6.022], [-2.007, 1.422, 6.022], [-4.011, 9.85, 7.969], [-0.008, 4.198, 8.019], [-4.023, 4.216, 7.997], [-2.028, 2.799, 8.068], [-6.027, 8.452, 8.092], [-1.994, 8.443, 8.094], [-4.034, 11.306, 9.876], [-0.035, 5.578, 10.018], [-3.987, 5.609, 9.979], [1.969, 7.141, 10.121], [-6.002, 7.138, 10.163], [-2.019, 7.151, 10.177], [-4.101, 10.24, 12.085], [-3.909, 4.578, 12.19], [0.016, 4.59, 12.349], [-0.021, 1.788, 12.271], [-0.005, 7.472, 12.406], [-4.039, 7.427, 12.567], [2.081, 5.208, 13.702], [-6.072, 4.626, 13.987], [-1.992, 4.496, 14.354], [-6.484, 7.392, 14.597], [-1.748, 7.576, 14.695], [1.344, 7.384, 14.993], [-4.492, 9.285, 15.139], [-4.156, 6.198, 15.407], [-0.361, 0.647, 16.66], [-4.323, 3.539, 17.062], [1.476, 3.557, 17.063], [-1.403, 3.432, 17.414], [-3.258, 9.128, 17.641], [-2.217, 6.318, 17.458], [0.704, 6.386, 17.631], [-5.507, 6.408, 17.767], [-0.268, 4.81, 19.944], [-1.328, 7.857, 19.777], [-4.483, 7.863, 19.973], [2.731, 5.014, 19.38], [1.634, 7.742, 19.934], [-3.361, 4.866, 19.712], [-2.366, 10.608, 19.986], [0.491, 1.98, 19.456], [1.766, 3.635, 22.478], [0.694, 6.374, 22.679], [-2.314, 6.422, 22.227], [-3.25, 9.288, 22.487], [3.649, 6.465, 22.317], [-1.227, 3.642, 22.708], [-0.187, 9.273, 22.432], [-5.41, 6.319, 22.584]]}}], "notes_on_the_results": {"why_null": "Values of interface_energy_with_no_reservoir_J_per_m2 that aren't known to be sound are left out.", "notes": ["in cell 1 the two interfaces together are rich in the semiconductor's anions, as the search could choose among a face's endings and add atoms; a real contact with fewer to draw on could have another barrier", "in its cell the two crystals have mixed, so the interface isn't abrupt: the barrier there is that of the mixed layer found, and not of the contact's own crystal and face, and the interface energy includes the heat of that reaction, as far as this thin cell and short search let it go", "the search could add or remove atoms at the chemical potentials given, as if from a reservoir, and the interface energy includes what that gained"]}, "run_times": ["structure search with the learned potential PET-MAD (132 atoms): 647 s on 16 vCPUs (Intel Xeon).", "r²SCAN relaxation of a contact's cell in our DFT code (132 atoms): 193 s on 16 vCPUs (AMD EPYC).", "r²SCAN single point of a contact's cell in our DFT code (132 atoms): 101 s on 32 vCPUs (AMD EPYC).", "r²SCAN single point of the bulk semiconductor in our DFT code (4 atoms): 5 s on 16 vCPUs (AMD EPYC).", "r²SCAN single points of the bulk references in our DFT code, 5 runs (1 to 4 atoms): 4 to 7 s each on 16 vCPUs (AMD EPYC, Intel Xeon).", "r²SCAN single points of the bulk references in our DFT code, 2 runs (1 to 2 atoms): 5 to 8 s each on 8 vCPUs (Intel Xeon)."]}